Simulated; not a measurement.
{"formula": "FePtAs6", "space_group": "C2/m", "property": "relaxed structure and formation energy", "method": {"name": "r²SCAN", "program": "dft", "known_error": "On compounds other than oxides and halides in our tests, it missed measured formation enthalpies by 0.06 eV per atom and volumes by 1.6% on average. Its competing phases and elements may have used any of our builds. Put on one zero, their energies agreed within 0.13 meV per atom in nine of ten, but about one magnetic run in fifty ended in another state."}, "notes": ["A learned potential took the relaxation's first steps, and DFT finished it. No distortion of lower symmetry was looked for, except any that an order of spins or orbitals brings, so the crystal may be unstable against one.", "The values with spin–orbit coupling rest on a further run, with no atom moved. All the others leave it out.", "The hull is built from a list of measured and predicted phases of these elements, in the same method. Most of those were relaxed by a learned potential and then loosely by DFT, which in a few left the potential's cell as it was.", "In our tests the cohesive energies of 22 transition metals missed by 0.4 eV per atom on average, and a compound carries its elements' errors in proportion.", "A label such as As1 counts that element's sites, in the structure's order.", "Our list of phases has no other structure of this formula, so none was compared.", "r²SCAN puts the magnetic metals Cr, Fe and Co too low in energy beside many of their compounds, so one that has been made can seem unstable, most of all where that element is among its competing phases. In our tests, the formation energies of CoSb, Co₂P, Zr₂Co, HfCo₂, FeGe, FeSi and Cr₃Si lay about 0.1 to 0.2 eV per atom above measured ones, but those of Pt's alloys with Cr or Fe (CrPt₃, FePt, FePt₃ and Fe₃Pt) lay about as far below.", "Its two gaps alone don't show whether spin–orbit coupling has inverted the bands."], "caution": "Some of these results are doubtful; see the notes after them.", "values": {"formation_energy_eV_per_atom": -0.304, "energy_above_hull_meV_per_atom": 0, "cohesive_energy_eV_per_atom": 3.75, "band_gap_eV": 0.09, "gap_is_direct": false, "least_direct_gap_eV": 0.14, "density_g_per_cm3": 7.84, "volume_Å3_per_atom": 18.54, "magnetic_order": "none", "formation_energy_with_spin_orbit_eV_per_atom": -0.302, "band_gap_with_spin_orbit_eV": 0.13, "least_direct_gap_with_spin_orbit_eV": 0.14, "dimensions_of_bonding": 3, "is_polar": false, "nearest_neighbours_Å": {"Fe–As": 2.32, "Pt–As": 2.46}, "neighbours": {"Fe": "6 As (2 at 2.32, 2 at 2.33 and 2 at 2.36 Å) [FeAs₆ octahedron, angles 83 to 97°]", "Pt": "6 As (2 at 2.46, 2 at 2.49 and 2 at 2.50 Å) [PtAs₆ octahedron, angles 81 to 99°]", "As1": "2 Pt at 2.46 Å and 2 As at 2.48 and 2.60 Å", "As2": "2 Fe at 2.36 Å and 2 As at 2.48 and 2.60 Å", "As3": "1 Fe at 2.32 Å, 2 As at 2.48 and 2.60 Å and 1 Pt at 2.50 Å", "As4": "1 Fe at 2.33 Å, 2 As at 2.48 and 2.60 Å and 1 Pt at 2.49 Å"}, "lowest_mixture_of_other_formulas": [{"formula": "FeAs2", "space_group": "Pnnm", "share_of_atoms": 0.375, "formation_energy_eV_per_atom": -0.134, "structure_is_from": "the Materials Project"}, {"formula": "PtAs2", "space_group": "Pa-3", "share_of_atoms": 0.375, "formation_energy_eV_per_atom": -0.592, "structure_is_from": "the Materials Project"}, {"formula": "As", "share_of_atoms": 0.25}], "energy_above_that_mixture_meV_per_atom": -32}, "structure": {"cell": {"a": 11.845, "b": 8.39, "c": 8.408, "beta": 134.77}, "sites": [["Fe", "4e", 0.25, 0.25, 0], ["Pt", "4f", 0.25, 0.25, 0.5], ["As", "4i", 0.1434, 0, 0.2853], ["As", "4i", 0.1662, 0, 0.0143], ["As", "8j", 0.0113, 0.3525, 0.8572], ["As", "8j", 0.1469, 0.1547, 0.6587]], "relaxed_in": "r²SCAN", "before_relaxation": {"source": "a guess, made by putting other elements into another crystal's structure, and relaxing or resizing it with learned potentials", "space_group": "C2/m", "cell": {"a": 11.812, "b": 8.383, "c": 8.396, "beta": 134.69}, "sites": [["Fe", "4e", 0.25, 0.25, 0], ["Pt", "4f", 0.25, 0.25, 0.5], ["As", "4i", 0.1439, 0, 0.286], ["As", "4i", 0.1668, 0, 0.0146], ["As", "8j", 0.0119, 0.3524, 0.8573], ["As", "8j", 0.1466, 0.1554, 0.6591]]}}, "notes_on_the_results": {"notes": ["With a gap as narrow as this crystal's, r²SCAN can put the wrong valley lowest, as it does in Ge.", "Through its 6 As, Fe shares corners with 2 Fe (Fe–As–Fe 126°) and 4 Pt. Through its 6 As, Pt shares corners with 4 Fe and 2 Pt (Pt–As–Pt 117°).", "The formation energy is relative to ferromagnetic bcc Fe, fcc Pt and black As (not its usual form).", "The relaxed crystal is itself among the listed phases, one built by analogy with a form of FePdAs₆.", "No lower state came from starting with parallel or opposed spins.", "The band gap is indirect, from Γ to a point near k = (0.4, 0, −0.15). At their nearest, the two edges' k-points lie 0.22 Å⁻¹ apart. The least direct gap lies at Γ. Here k is in the reciprocal axes of the conventional cell.", "In r²SCAN, a gap as narrow as this crystal's is often half the real one, or less."]}, "run_times": {"relaxation_and_ground_state": ["The learned potential PET-OMat, first guess at the structure, which DFT may not use (16 atoms): 7 s on 4 vCPUs (Intel Xeon).", "r²SCAN single point, 4 runs (16 atoms): from 10 s (45 k-points, light settings) to 28 s (32 k-points, spin-polarised) on 4 vCPUs (Intel Xeon), summing to 79 s.", "r²SCAN single point, 8 runs: from 10 s (16 atoms, 5×5×5 k-mesh) to 41 s (32 atoms, 48 k-points, spin-polarised, light settings) on 16 vCPUs, summing to 3.2 min.", "r²SCAN relaxation (16 atoms, 4×4×4 k-mesh, 7 steps): 16 s on 16 vCPUs (AMD EPYC).", "r²SCAN single point with band energies, 3 runs (16 atoms, 72 k-points): from 13 s to 29 s (both of those: bands at 20 k-points) on 16 vCPUs, summing to 58 s.", "r²SCAN+SOC single point with band energies, 2 runs (16 atoms, 45 k-points): 19 s (bands at 11 k-points) and 26 s (with a search for the band edges over many further k-points) on 16 vCPUs (AMD EPYC).", "Together these used 89 vCPU-minutes."]}}